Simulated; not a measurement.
{"formula": "PdCu2Au9", "space_group": "P4/mmm", "property": "optical response and colour of a metal", "method": {"name": "r²SCAN", "program": "dft", "known_error": "In our tests on 21 metals, its reflectance near 633 nm missed the measured one by 4 percentage points in the median, but by 19 to 28 in copper, TiN and AuAl₂, and in an earlier test by 38 in VN."}, "notes": ["The spectrum is that of independent particles, without local fields or spin–orbit coupling. The free electrons' damping isn't calculated, but taken as 0.1 eV. The transitions between bands are smeared by 0.1 eV, and their lifetimes, which would smooth peaks and dips, are left out.", "A reflectance is a flat surface's at normal incidence, and the colour is that of its mirror reflection in daylight. They and ε are means over polarisations. The film is free-standing and has that mean ε, and the sunlight is AM1.5G. The sphere is far smaller than the wavelength, and a value for a range is a mean over photon energy.", "r²SCAN puts the filled d bands of Au too high, so any transitions from them begin too low, in a true metal by some tenths of an eV.", "The lowest plasmon is taken as the first energy at which ε₁ rises through zero with an ε₂ under 2, or under 5 if that zero is sharp."], "values": {"unscreened_plasma_energy_of_free_electrons_eV": 7.54, "least_unscreened_plasma_energy_over_polarisations_eV": 7.46, "polarisation_of_plasmon_and_onset": "none, as they are those of the mean ε", "lowest_plasmon_eV": null, "interband_onset_eV": null, "reflectance_percent": {"450 nm": 48, "550 nm": 56, "633 nm": 66, "650 nm": 68}, "permittivity_at_633_nm": {"ε1": -8.4, "ε2": 8.6}, "interband_ε2": {"0.5 eV": 42, "0.75 eV": 15, "1 eV": 7.0, "1.25 eV": 5.2, "1.5 eV": 6.2, "2 eV": 8.0, "3 eV": 8.8, "5 eV": 4.8}, "plasmonic_quality_−ε1/ε2_at_633_nm": 0.98, "colour_CIELAB": {"L*": 80, "a*": 4, "b*": 8, "C*": 9}, "sunlight_absorbed_by_an_opaque_piece_percent": 26, "daylight_through_a_10_nm_film_percent": 41, "width_of_hyperbolic_range_eV": 0.0, "absorption_of_a_small_sphere_in_water_um2_per_um3": {"400 to 700 nm": 27, "700 to 1350 nm": 3.1}, "mean_interband_ε2_from_800_to_2500_nm": 12}, "structure": {"cell": {"a": 4.041, "c": 12.03}, "sites": [["Pd", "1a", 0, 0, 0], ["Cu", "2g", 0, 0, 0.3332], ["Au", "1c", 0.5, 0.5, 0], ["Au", "2e", 0, 0.5, 0.5], ["Au", "2h", 0.5, 0.5, 0.3354], ["Au", "4i", 0, 0.5, 0.171]], "relaxed_in": "r²SCAN", "starting_structure": "a calculated one from the Alexandria database"}, "ground_state": {"method": "r²SCAN", "program": "dft", "energy_above_hull_meV_per_atom": 12, "magnetic_order": "none"}, "notes_on_the_results": {"notes": ["The free electrons' plasma energy is 7.54 eV (7.5 across c and 7.7 along c). The mean ε₁ first rises through zero at 5.64 eV, but with an ε₂ of 4.5 that is too damped to count as a plasmon. With such a loss a zero counts only if its width is under a fifth of its energy, and this one's width is more than that energy. The mean ε has no plasmon up to 24 eV.", "Up to 8 eV, the mean ε₂ of the transitions between bands has a local peak of 9.1 at 2.8 eV. It is already over 1 at 0.3 eV, the lowest energy that is looked at, so no onset is given.", "The absorption of a small sphere of it in water has no strong, clear peak between 0.5 and 5 eV, but rises to 79 μm² per μm³ by 5 eV. The sphere's plasmon needs ε₁ near −3.5 and a small ε₂.", "From 5.57 eV to 5.65 eV, ε₁ is negative for one polarisation and positive for another. But to count as hyperbolic it has to be larger in size than ε₂ in both, and no such range is 0.05 eV wide. Within that stretch it comes nearest at 5.63 eV, where ε is −0.03 + 4.5i across c and 0.02 + 4.5i along c."]}, "run_times": {"this_property": ["r²SCAN single point with independent-particle optics (12 atoms, 324 k-points, 162-point k-mesh for the optics, 182 bands, k·p interpolation between the k-points): 98 s on 4 vCPUs (AMD EPYC)."]}}